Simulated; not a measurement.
{"formula": "MoPd4Pt4", "space_group": "I4/mmm", "property": "optical response and colour of a metal", "method": {"name": "r²SCAN", "program": "our DFT code", "known_error": "In our tests on 21 metals, its reflectance near 633 nm missed the measured one by 4 percentage points in the median, but by 19 to 28 in copper, TiN and AuAl₂, and in an earlier test by 38 in VN."}, "notes": ["The spectrum is that of independent particles, without local fields or spin–orbit coupling. The free electrons' damping isn't calculated, but taken as 0.1 eV. The transitions between bands are smeared by 0.1 eV, and their lifetimes, which would smooth peaks and dips, are left out.", "A reflectance is a flat surface's at normal incidence, and the colour is that of its mirror reflection in daylight. They and ε are means over polarisations. The film is free-standing and has that mean ε, and the sunlight is AM1.5G. The sphere is far smaller than the wavelength, and a value for a range is a mean over photon energy.", "The lowest plasmon is taken as the first energy at which ε₁ rises through zero with an ε₂ under 2, or under 5 if that zero is sharp."], "structure": {"cell": {"a": 8.314, "c": 3.926}, "sites": [["Mo", "2a", 0, 0, 0], ["Pd", "8i", 0.3294, 0, 0], ["Pt", "8h", 0.3379, 0.3379, 0]], "relaxed_in": "r²SCAN", "starting_structure": "a calculated one from the Alexandria database"}, "values": {"unscreened_plasma_energy_of_free_electrons_eV": 4.52, "least_unscreened_plasma_energy_over_polarisations_eV": 4.23, "polarisation_of_plasmon_and_onset": "none, as they are those of the mean ε", "lowest_plasmon_eV": null, "interband_onset_eV": null, "reflectance_percent": {"450 nm": 71, "550 nm": 74, "633 nm": 75, "650 nm": 75}, "permittivity_at_633_nm": {"ε1": -23, "ε2": 38}, "interband_ε2": {"0.5 eV": 105, "0.75 eV": 79, "1 eV": 79, "1.25 eV": 76, "1.5 eV": 62, "2 eV": 36, "3 eV": 15, "5 eV": 5.0}, "plasmonic_quality_−ε1/ε2_at_633_nm": 0.59, "colour_CIELAB": {"L*": 89, "a*": 0, "b*": 2, "C*": 2}, "sunlight_absorbed_by_an_opaque_piece_percent": 26, "daylight_through_a_10_nm_film_percent": 11, "width_of_hyperbolic_range_eV": 0.0, "absorption_of_a_small_sphere_in_water_um2_per_um3": {"400 to 700 nm": 8.7, "700 to 1350 nm": 2.1}, "mean_interband_ε2_from_800_to_2500_nm": 79}, "ground_state": {"method": "r²SCAN", "program": "our DFT code", "energy_above_hull_meV_per_atom": 0, "magnetic_order": "none"}, "repeats": [{"of": "a metal's optical spectrum", "report": ["Where the record gives no value, any figure that this repeat has for it isn't a value either.", "Optical spectrum by independent particles, in VASP with r²SCAN, on the structure that r²SCAN relaxed in our DFT code, without local fields or spin–orbit coupling. It takes from our DFT code what the highest bands add to ε₁. The free electrons' damping isn't calculated, but taken as 0.1 eV. VASP smears the transitions by 0.25 eV, against 0.1 in our DFT code, so more of the lowest ones' absorption can show at 0.5 eV.", "The free electrons' plasma energy is 4.31 eV. The mean ε₁ first rises through zero at 0.86 eV, but with an ε₂ of 83 that is too damped to count as a plasmon. The mean ε has no plasmon up to 24 eV.", "The transitions between bands give a mean ε₂ of 123 at 0.5 eV, 78 at 1 eV, 38 at 2 eV, 15 at 3 eV and 5.0 at 5 eV. It is already over 1 at 0.3 eV, the lowest energy that is looked at, so no onset is given.", "At 633 nm (1.96 eV) the mean ε is −21 + 40i, so that −ε₁/ε₂ is 0.54, and a flat surface reflects 74%, as a mean over polarisations.", "It reflects 71% at 450 nm, 74% at 550 nm and 74% at 650 nm. In daylight that is a lightness L* of 89, with a* = −1 (red is positive and green negative) and b* = 2 (yellow is positive and blue negative), for a chroma of 2.", "An opaque piece absorbs 26% of sunlight (AM1.5G), and a free film 10 nm thick, with its ε averaged over directions, would pass 11% of daylight.", "A sphere of it in water, far smaller than the wavelength, has a cross-section for absorption, in μm² for each μm³, of 8.6 from 400 to 700 nm and 2.1 from 700 to 1350 nm, as means over photon energy. It has no strong, clear peak between 0.5 and 5 eV, but rises to 104 by 5 eV. The sphere's plasmon needs ε₁ near −3.5 and a small ε₂.", "From 800 to 2500 nm the transitions between bands give a mean ε₂ of 81. Within that range their ε₂ is 123 at 0.5 eV, 86 at 0.75 eV, 78 at 1 eV, 74 at 1.25 eV and 61 at 1.5 eV.", "From 0.86 eV to 1.12 eV, ε₁ is negative for one polarisation and positive for another. But to count as hyperbolic it has to be larger in size than ε₂ in both, and no such range is 0.05 eV wide. Within that stretch it comes nearest at 1.03 eV, where ε is 3.4 + 81i across c and −3.1 + 77i along c.", "These values are from the mean of the spectra on several k-meshes, whose plasma energies are 4.2, 4.3 and 4.4 eV."]}], "notes_on_the_results": {"notes": ["The free electrons' plasma energy is 4.52 eV (4.7 across c and 4.2 along c). The mean ε₁ first rises through zero at 0.78 eV, but with an ε₂ of 82 that is too damped to count as a plasmon. The mean ε has no plasmon up to 24 eV.", "The mean ε₂ of the transitions between bands is already over 1 at 0.3 eV, the lowest energy that is looked at, so no onset is given.", "The absorption of a small sphere of it in water has no strong, clear peak between 0.5 and 5 eV, but rises to 106 μm² per μm³ by 5 eV. The sphere's plasmon needs ε₁ near −3.5 and a small ε₂.", "From 0.70 eV to 0.84 eV, ε₁ is negative for one polarisation and positive for another, and that is the widest of several such stretches. But to count as hyperbolic it has to be larger in size than ε₂ in both, and no such range is 0.05 eV wide. Within that stretch it comes nearest at 0.76 eV, where ε is −6.2 + 83i across c and 7.4 + 83i along c."]}, "run_times": {"this_property": ["Our DFT code, r²SCAN single point with independent-particle optics (9 atoms, 648 k-points, 168 bands, k·p interpolation between the k-points): 2.7 min on 4 vCPUs (Intel Xeon)."]}}